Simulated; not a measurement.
{"formula": "Cs2Sr(N3)4", "space_group": "Cmcm", "property": "electric field gradients and quadrupole couplings", "method": {"name": "r²SCAN", "program": "dft", "known_error": "In our tests on 74 crystals, 83 quadrupole couplings of various elements lay typically 10% from the measured ones, and within 25% four times in five, though small ones can be far off."}, "notes": ["The gradients are for atoms at rest. Vzz is the tensor's principal value of largest size. A coupling is the size of eQVzz/h, for the isotope's tabulated quadrupole moment Q (Stone, IAEA, INDC(NDS)-0833, 2021). A site's number counts its element's sites in the structure's order.", "The remaining notes are on the crystal's structure and ground state.", "r²SCAN makes azides too stable beside N₂. So an azide can seem stable though the real one would release energy by giving off N₂.", "The gap in r²SCAN is typically 20 to 30% too narrow, by our tests."], "caution": "Some of these results are doubtful; see the notes after them.", "structure": {"cell": {"a": 12.711, "b": 14.549, "c": 11.787}, "sites": [["Cs", "8f", 0, 0.1183, 0.0823], ["Cs", "8g", 0.2446, 0.3802, 0.25], ["Sr", "8f", 0, 0.3654, 0.5788], ["N", "4c", 0, 0.3344, 0.25], ["N", "4c", 0, 0.7697, 0.25], ["N", "4c", 0, 0.8506, 0.25], ["N", "4c", 0, 0.9315, 0.25], ["N", "8d", 0.25, 0.25, 0], ["N", "8e", 0.194, 0, 0], ["N", "8e", 0.2858, 0, 0], ["N", "8e", 0.3787, 0, 0], ["N", "8f", 0, 0.3345, 0.1503], ["N", "8g", 0.1344, 0.591, 0.25], ["N", "8g", 0.1956, 0.1547, 0.25], ["N", "8g", 0.22, 0.6233, 0.25], ["N", "16h", 0.1649, 0.2583, 0.5372]], "relaxed_in": "r²SCAN", "starting_structure": "a calculated one from the Materials Project"}, "values": {"sites": {"Cs1": {"Vzz_1e21_V_per_m2": 9.2, "asymmetry": 0.97, "isotope": "133Cs", "quadrupole_coupling_size_MHz": 0.763, "highest_NQR_line_MHz": 0.147}, "Cs2": {"Vzz_1e21_V_per_m2": 3.7, "asymmetry": 0.19, "isotope": "133Cs", "quadrupole_coupling_size_MHz": 0.307, "highest_NQR_line_MHz": 0.066}, "Sr": {"Vzz_1e21_V_per_m2": 3.51, "asymmetry": 0.6, "isotope": "87Sr", "quadrupole_coupling_size_MHz": 25.9, "highest_NQR_line_MHz": 4.18}, "N1": {"Vzz_1e21_V_per_m2": -0.96, "asymmetry": 0.09, "Vzz_axis": "along c (towards a neighbouring N)", "isotope": "14N", "quadrupole_coupling_size_MHz": 0.476, "highest_NQR_line_MHz": 0.368}, "N2": {"Vzz_1e21_V_per_m2": 4.44, "asymmetry": 0.16, "Vzz_axis": "along b (towards a neighbouring N)", "isotope": "14N", "quadrupole_coupling_size_MHz": 2.19, "highest_NQR_line_MHz": 1.73}, "N3": {"Vzz_1e21_V_per_m2": -1.21, "asymmetry": 0.45, "Vzz_axis": "along b (towards a neighbouring N)", "isotope": "14N", "quadrupole_coupling_size_MHz": 0.598, "highest_NQR_line_MHz": 0.516}, "N4": {"Vzz_1e21_V_per_m2": 3.93, "asymmetry": 0.24, "Vzz_axis": "along b (towards a neighbouring N)", "isotope": "14N", "quadrupole_coupling_size_MHz": 1.94, "highest_NQR_line_MHz": 1.57}, "N5": {"Vzz_1e21_V_per_m2": -1.2, "asymmetry": 0.47, "Vzz_axis": "towards a neighbouring N", "isotope": "14N", "quadrupole_coupling_size_MHz": 0.595, "highest_NQR_line_MHz": 0.517}, "N6": {"Vzz_1e21_V_per_m2": 3.32, "asymmetry": 0.19, "Vzz_axis": "along a (towards a neighbouring N)", "isotope": "14N", "quadrupole_coupling_size_MHz": 1.64, "highest_NQR_line_MHz": 1.31}, "N7": {"Vzz_1e21_V_per_m2": -1.32, "asymmetry": 0.3, "Vzz_axis": "along a (towards a neighbouring N)", "isotope": "14N", "quadrupole_coupling_size_MHz": 0.654, "highest_NQR_line_MHz": 0.54}, "N8": {"Vzz_1e21_V_per_m2": 5.02, "asymmetry": 0.24, "Vzz_axis": "along a (towards a neighbouring N)", "isotope": "14N", "quadrupole_coupling_size_MHz": 2.48, "highest_NQR_line_MHz": 2.01}, "N9": {"Vzz_1e21_V_per_m2": 4.24, "asymmetry": 0.11, "Vzz_axis": "along c (towards a neighbouring N)", "isotope": "14N", "quadrupole_coupling_size_MHz": 2.1, "highest_NQR_line_MHz": 1.63}, "N10": {"Vzz_1e21_V_per_m2": 5.37, "asymmetry": 0.08, "Vzz_axis": "towards a neighbouring N", "isotope": "14N", "quadrupole_coupling_size_MHz": 2.65, "highest_NQR_line_MHz": 2.04}, "N11": {"Vzz_1e21_V_per_m2": 3.22, "asymmetry": 0.01, "Vzz_axis": "towards a neighbouring N", "isotope": "14N", "quadrupole_coupling_size_MHz": 1.59, "highest_NQR_line_MHz": 1.2}, "N12": {"Vzz_1e21_V_per_m2": -1.32, "asymmetry": 0.01, "Vzz_axis": "towards a neighbouring N", "isotope": "14N", "quadrupole_coupling_size_MHz": 0.654, "highest_NQR_line_MHz": 0.493}, "N13": {"Vzz_1e21_V_per_m2": 4.3, "asymmetry": 0.14, "Vzz_axis": "towards a neighbouring N", "isotope": "14N", "quadrupole_coupling_size_MHz": 2.13, "highest_NQR_line_MHz": 1.67}}}, "ground_state": {"method": "r²SCAN", "program": "dft", "energy_above_hull_meV_per_atom": 30, "magnetic_order": "none"}, "notes_on_the_results": {"notes": ["By Löwdin's projections, N10's p orbital along the axis of Vzz holds 1.16 electrons, and the two across it 1.37 each on average; N2's p orbital along the axis of Vzz holds 1.17 electrons, and the two across it 1.33 each on average; N8's p orbital along the axis of Vzz holds 1.16 electrons, and the two across it 1.36 each on average. These counts move charge from anions to cations, so they compare only between sites with like neighbours, and to about 0.03 electron. In our tests such counts followed large changes of a gradient, but not always those of about 10%.", "Where the asymmetry is near 1, Vzz's sign and axis say little."]}, "run_times": {"this_property": ["r²SCAN single point with electric field gradients (60 atoms, 36 k-points): 23 s on 16 vCPUs (AMD EPYC).", "r²SCAN single point (60 atoms, 36 k-points): 49 s on 16 vCPUs (Intel Xeon).", "Together these used 19 vCPU-minutes."]}}